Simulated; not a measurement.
{"formula": "C16H2Br2F10N4", "space_group": "P-1", "property": "Bader charges", "method": {"name": "r²SCAN+rVV10, with Bader's analysis of the density", "program": "our DFT code", "known_error": "In our tests on over 100 crystals, our DFT code's and VASP's mean charges of an element differed by 0.01 e in the median, and by about 0.3 e at most, in perchlorates, where our DFT code's match a calculation with all the electrons."}, "notes": ["Sites are numbered by element in the order of the structure's list, and are given only where an element's atoms differ by 0.05 e or more.", "A Bader charge is not an oxidation state: in a salt it's usually smaller, and in an alloy it also counts how the atoms share the space.", "Our own script averages the atoms' charges, and gives any maximum of the density on a bond between two like atoms of a non-metal or metalloid to those atoms.", "The remaining notes are on the crystal's structure and ground state.", "In a crystal of molecules, the gap in r²SCAN+rVV10 was typically 35 to 45% narrower than by G₀W₀ in our tests."], "structure": {"cell": {"a": 4.827, "b": 8.523, "c": 10.096, "alpha": 90.64, "beta": 93.46, "gamma": 103.4}, "sites": [["C", "2i", 0.0198, 0.1966, 0.3119], ["C", "2i", 0.0793, 0.9731, 0.4527], ["C", "2i", 0.1329, 0.0576, 0.334], ["C", "2i", 0.138, 0.7528, 0.596], ["C", "2i", 0.1907, 0.8354, 0.4727], ["C", "2i", 0.3245, 0.6953, 0.0628], ["C", "2i", 0.374, 0.8747, 0.2716], ["C", "2i", 0.4702, 0.1872, 0.8372], ["H", "2i", 0.0603, 0.2584, 0.2196], ["N", "2i", 0.2844, 0.0068, 0.2424], ["N", "2i", 0.3398, 0.7859, 0.3797], ["Br", "2i", 0.293, 0.5741, 0.6291], ["F", "2i", 0.123, 0.7645, 0.0109], ["F", "2i", 0.1977, 0.562, 0.1243], ["F", "2i", 0.2814, 0.2688, 0.7842], ["F", "2i", 0.3253, 0.0646, 0.9063], ["F", "2i", 0.4679, 0.6539, 0.9648]], "relaxed_in": "r²SCAN+rVV10", "starting_structure": "a measured one from the Crystallography Open Database"}, "values": {"mean_charges_e": {"C": 0.7, "H": 0.14, "N": -1.23, "Br": 0.04, "F": -0.67}, "charges_of_unlike_sites_e": {"C1": 0.05, "C2": 0.0, "C3": 0.59, "C4": -0.08, "C5": 0.61, "C6": 1.95, "C7": 1.21, "C8": 1.28}, "mean_basin_volumes_Å3": {"C": 7.2, "H": 6.1, "N": 15.6, "Br": 33.5, "F": 14.5}}, "ground_state": {"method": "r²SCAN+rVV10", "program": "our DFT code", "energy_above_hull_meV_per_atom": 194, "magnetic_order": "none"}, "run_times": {"this_property": ["Our DFT code, r²SCAN+rVV10 single point with Bader charges (34 atoms, 108 k-points): 37 s on 16 vCPUs (Intel Xeon)."]}}